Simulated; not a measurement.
{"formula": "KLa(NH2)4", "space_group": "C2/c", "property": "refractive index and optical absorption", "method": {"name": "r²SCAN by independent particles, moved to HSE06's gap, without excitons, local fields, phonons or spin–orbit coupling", "program": "dft", "known_error": "In our tests on 54 crystals with direct gaps over 1.2 eV, it missed the refractive index measured below the gap by 3% on average, while Abbe numbers were about a quarter too high, and absorption near the edge was often only half the measured."}, "notes": ["r²SCAN misplaces the f levels of La, so the transitions from or to them are unreliable.", "The remaining notes are on the crystal's structure and ground state.", "The gap in r²SCAN is typically 20 to 30% too narrow, by our tests."], "structure": {"cell": {"a": 7.446, "b": 17.065, "c": 6.257, "beta": 121.49}, "sites": [["K", "4e", 0, 0.193, 0.25], ["La", "4e", 0, 0.429, 0.25], ["N", "8f", 0.2219, 0.4509, 0.7213], ["N", "8f", 0.2245, 0.3277, 0.2149], ["H", "8f", 0.1245, 0.1631, 0.7401], ["H", "8f", 0.1322, 0.0241, 0.1953], ["H", "8f", 0.1576, 0.3018, 0.0425], ["H", "8f", 0.2253, 0.4164, 0.857]], "relaxed_in": "r²SCAN", "starting_structure": "a guess, made by putting other elements into another crystal's structure, and relaxing or resizing it with learned potentials"}, "values": {"refractive_index_at_long_wavelengths": 1.65, "electronic_permittivity": 2.73, "refractive_index_at_589_nm": 1.68, "refractive_index_at_589_nm_by_polarisation": {"at 50° from a": 1.66, "at 18° from c": 1.69, "along b": 1.7}, "birefringence_at_long_wavelengths": 0.035, "birefringence_at_589_nm": 0.045, "abbe_number": 31, "onset_of_direct_absorption_at_1_per_μm_eV": 4.36, "onset_above_band_gap_eV": 0.34, "onset_of_direct_absorption_at_10_per_μm_eV": 5.41, "direct_absorption_at_589_nm_per_μm": 0, "efficiency_of_an_ideal_solar_cell_0.5_μm_thick_by_direct_absorption_percent": 0.0}, "ground_state": {"method": "r²SCAN", "program": "dft", "energy_above_hull_meV_per_atom": 0, "magnetic_order": "none"}, "notes_on_the_results": {"notes": ["Every transition is moved up by 0.91 eV, which makes the least direct gap 4.09 eV, as in HSE06. The band gap in HSE06 is 4.02 eV, and without phonons nothing is absorbed between the two.", "The transition across r²SCAN's least direct gap, at Γ, is forbidden or nearly so: its Kane energy 2|p|²/m is under 0.01 eV. The first transition at that point whose mean Kane energy is 1 eV or more lies 0.26 eV higher.", "Some polarisation reaches 1 per μm at 4.33 eV, and at 4.63 eV all of them do, a spread of 0.30 eV. The first polarisation lies at 46° from c and the last perpendicular to the bc plane, 45° apart.", "Up to 11 eV, the mean ε₂, smoothed by 0.1 eV, has peaks of 2.5 at 6.2 eV and 2.1 at 8.8 eV.", "The onsets share the error of HSE06's gap. In our tests on crystals other than halides to which it gave 4 to 6 eV, HSE06 missed 14 measured band gaps by 0.4 eV on average, nearly always too narrow, and 28 edges of absorption by as much, either way."]}, "run_times": {"this_property": ["HSE06 single point with band energies (28 atoms, 20 k-points, bands at 3 k-points): 18 s on 16 vCPUs (Intel Xeon).", "r²SCAN single point with independent-particle optics (28 atoms, 48 k-points, 24-point k-mesh for the optics, 149 bands, k·p interpolation between the k-points): 2.1 min on 4 vCPUs (Intel Xeon).", "r²SCAN single point with independent-particle optics (28 atoms, 48 k-points, 1 k-point for the optics, 66 empty bands): 38 s on 4 vCPUs (Intel Xeon).", "Together these used 16 vCPU-minutes."]}}